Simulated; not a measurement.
{"property": "binding energies and charge levels of a defect pair", "host": "wurtzite GaN", "formula": "GaN", "space_group": "P6_3mc", "defect": "Sn on a site of Ga next to an interstitial F", "symbol": "Sn_Ga–F_i", "method": "The defects' values and the gaps are calculated by DFT, and not measured. The main ones are the hybrid HSE06's, with r²SCAN's beside them where those were obtained. The program is the DFT code, a plane-wave PAW code, at 420 eV, with one mean-value k-point in each supercell. In every functional the cell is held at r²SCAN's lattice, and the host's sites and the distances between them are r²SCAN's. At each charge r²SCAN relaxed many starts in the small cell (sites, bonds made or broken, spins and random moves), and the best of those in the main cell. HSE06 then relaxed the best few at the charges that might be stable, with further starts where a carrier might settle on one atom. Charged cells have Kumagai and Oba's correction (Phys. Rev. B 89, 195205), by our own code, with the static permittivity. Band edges are the perfect crystal's in the same functional, a hybrid's from a coarse mesh plus r²SCAN's change to a fine one, and they aren't shifted to the measured gap. As a check of the size, r²SCAN's lowest structures were relaxed again in the large cell. There is no spin–orbit coupling, dispersion term or vibrational energy. Each run's spin is collinear and fixed. Open shells with no net spin were tried only on dangling bonds in a covalent crystal, or where some moments had turned over by themselves. Holes on separate anions were mostly tried only with parallel spins, so their net spin is undecided.", "known_error": "Against 60 measured levels of pairs, most of them in Si and none a deep one in an oxide, this method's HSE06 missed by 0.09 eV on average and by at most 0.42, so close levels or spins may be in the wrong order, and 14 of the 60 came out metastable or at or beyond a band's edge. Against 18 measured binding energies HSE06 missed by 0.21 eV on average and by at most 0.74, nearly always binding too strongly. Other functionals' values weren't checked against measurements. Levels in wide-gap oxides and nitrides are probably less sure, since they move with the share of exact exchange. The large cell moved about 95% of r²SCAN's levels and bindings by 0.09 eV or less, though it tends to move a layered host's further. Searching 61 defects again, with three times the random moves, found a lower state in HSE06 for 5 of them, by 0.2 to 0.5 eV, and at 7 of 183 stable charges.", "definitions": "The two parts are nearest neighbours of their kinds of site, and an interstitial lies beside its partner or on an atom beside it. A binding energy is the separate parts' energy less the pair's, so it's positive where they attract. At a fixed charge the parts share it in the cheapest way that their counted states allow, which may leave a hole (h⁺) or an electron (e⁻) to the crystal. At a given Fermi level each has its own stable charge, and electrons come and go at that level. A neutral defect is the lowest of its neutral state and its charged ones with their carriers given to the crystal, at the band's edge or self-trapped. Each charge has the lowest sites, shape and spin that were found for it, so a level may join states on unlike sites. Levels are thermodynamic. Stable charges, structures and unlabelled values are HSE06's. A level at or just beyond an edge is of a localised state, and may lie inside the real gap, above all where HSE06's is too narrow. Another functional's values are for the same charges, from its own valence band, and may lie outside its own gap. They're left out where no such state was obtained in it, or its lowest isn't counted. A state isn't counted if a carrier has over 30% of its weight spread on the far half of the atoms, so shallow, hydrogen-like levels are missing, and such a donor or acceptor shows as charged across the gap. Nor is one in which the host breaks down at an extreme charge, by joining its anions with more holes than the parts bring or by further atoms leaving their sites, though most that have a milder charge's shape do count, as do most pairs with v_O at +2. Such states weren't searched in full. A state's energy is its cell's less the perfect cell's, with its electrons exchanged at the valence band's top and no reservoir for its atoms. Its nearest atoms are in Å from its middle. An atom's moment is the spin in its share of the cell, which can be a neighbour's dangling bond's. A small v is a vacancy.", "notes_with_values_in_HSE06_unless_they_name_another_method": ["Some of these results are doubtful; see the notes after them."], "band_gap_eV": {"HSE06": 3.2, "r2SCAN": 2.35}, "binding_energies": {"at_fixed_charge": [{"reaction": "Sn_Ga(+1) + F_i(0) → Sn_Ga–F_i(+1)", "binding_eV": {"HSE06": 0.31, "r2SCAN": 0.33, "r2SCAN_in_the_large_cell": 0.35}}, {"reaction": "Sn_Ga(+1) + F_i(-1) → Sn_Ga–F_i(0)", "binding_eV": {"HSE06": 0.8, "r2SCAN": 0.81, "r2SCAN_in_the_large_cell": 0.82}}], "by_fermi_level_in_HSE06": [{"fermi_level": "the valence band's top", "reaction": "Sn_Ga(+1) + F_i(+1) + e⁻ → Sn_Ga–F_i(+1)", "binding_eV": {"HSE06": -0.47}}, {"fermi_level": "mid-gap", "reaction": "Sn_Ga(+1) + F_i(-1) → Sn_Ga–F_i(0)", "binding_eV": {"HSE06": 0.8}}, {"fermi_level": "the conduction band's bottom", "reaction": "Sn_Ga(+1) + F_i(-1) → Sn_Ga–F_i(0)", "binding_eV": {"HSE06": 0.8}}], "between_neutral_defects_in_HSE06": {"binding_eV": {"HSE06": 3.32}, "with_their_carriers_in_the_crystal": ["Sn_Ga(+1)"]}}, "stable_charges_in_HSE06": [1, 0], "charge_transition_levels": [{"transition": "(+1/0)", "above_valence_band_eV": {"HSE06": 0.19, "r2SCAN": -0.33, "r2SCAN_in_the_large_cell": -0.32}, "below_conduction_band_in_HSE06_eV": 3.01}], "parts_alone": {"Sn_Ga": {"stable_charges_in_HSE06": [1], "charge_transition_levels": []}, "F_i": {"stable_charges_in_HSE06": [1, -1], "charge_transition_levels": [{"transition": "(+1/-1)", "above_valence_band_eV": {"HSE06": 0.73, "r2SCAN": 0.1, "r2SCAN_in_the_large_cell": 0.1}, "below_conduction_band_in_HSE06_eV": 2.47}], "levels_of_metastable_charges_between": [{"transition": "(+1/0)", "above_valence_band_eV": {"HSE06": 0.78, "r2SCAN": 0.05, "r2SCAN_in_the_large_cell": 0.05}, "below_conduction_band_in_HSE06_eV": 2.42}, {"transition": "(0/-1)", "above_valence_band_eV": {"HSE06": 0.67, "r2SCAN": 0.16, "r2SCAN_in_the_large_cell": 0.14}, "below_conduction_band_in_HSE06_eV": 2.52}]}}, "states": [{"method": "HSE06", "charge": 2, "stable_for_fermi_levels_eV": null, "net_spin_μB": 0, "structure": "One F lies between the sites, with 1 N at 1.44 Å and 1 Ga at 1.96 Å. One Sn lies on a 4-fold site of Ga, with 4 N at 2.01 to 2.08 Å. Those two atoms are 2.94 Å apart. Of the host's other atoms, these have drawn apart: Ga–N from 1.95 to 3.25 Å.", "energy_eV": {"HSE06": -3048.79}, "of_which_Kumagai_Oba_correction_eV": 0.903}, {"method": "HSE06", "charge": 1, "stable_for_fermi_levels_eV": [0.0, 0.19], "net_spin_μB": 1, "structure": "One Sn lies on a 4-fold site of Ga, with 4 N at 2.05 to 2.07 Å and 1 F at 2.23 Å. One F lies between the sites, with 3 Ga at 1.89 to 2.45 Å, 4 N at 2.16 to 2.46 Å and 1 Sn at 2.23 Å. Those two atoms are 2.23 Å apart. Of the host's other atoms, these have drawn apart: Ga–N from 1.95 to 2.99 Å. Its largest moments, in μB, are 0.80 on N.", "energy_eV": {"HSE06": -3049.067}, "of_which_Kumagai_Oba_correction_eV": 0.291, "nearest_atoms": ["Sn -0.76 -0.68 -0.44", "F 0.76 0.68 0.44", "Ga 0.85 1.99 -0.93", "N 0.89 -1.68 -1.13", "N -2.43 -1.68 -1.12", "N -0.88 1.19 -1.29", "N -0.83 -0.77 1.62", "N 0.83 2.11 2.06", "Ga 2.46 -0.70 -0.44", "Ga -0.81 1.10 2.26", "N 2.52 1.10 -1.24", "N 2.46 -0.76 1.54", "Ga 2.46 1.07 2.23"], "next_state_found": {"method": "HSE06", "higher_by_eV": {"HSE06": 0.18}, "net_spin_μB": 1, "structure": "One Sn lies on a 4-fold site of Ga, with 4 N at 2.06 to 2.07 Å and 1 F at 2.21 Å. One F lies between the sites, with 2 Ga at 1.87 to 2.00 Å, 1 Sn at 2.21 Å and 3 N at 2.21 to 2.42 Å. Those two atoms are 2.21 Å apart. Of the host's other atoms, these have drawn apart: Ga–N from 1.95 to 2.98 Å. Its largest moments, in μB, are 0.83 on N."}}, {"method": "HSE06", "charge": 0, "stable_for_fermi_levels_eV": [0.19, 3.2], "net_spin_μB": 0, "structure": "One Sn lies on a 4-fold site of Ga, with 1 F at 2.03 Å and 4 N at 2.05 to 2.10 Å. One F lies between the sites, with 5 Ga at 2.00 to 2.60 Å, 1 Sn at 2.03 Å and 6 N at 2.30 to 2.47 Å. Those two atoms are 2.03 Å apart.", "energy_eV": {"HSE06": -3048.879}, "of_which_Kumagai_Oba_correction_eV": 0, "nearest_atoms": ["Sn -0.81 -0.47 -0.40", "F 0.81 0.47 0.40", "Ga 0.83 2.32 -0.37", "Ga 2.42 -0.44 -0.37", "N -2.49 -1.44 -1.07", "N -0.86 1.48 -1.11", "N 0.85 -1.49 -1.11", "N -0.89 -0.51 1.69", "N 2.48 -0.51 1.64", "N 0.80 2.40 1.64", "N 2.46 1.42 -1.09", "Ga 2.38 1.37 2.21", "Ga 0.82 -1.38 2.23", "Ga -0.79 1.41 2.23"], "next_state_found": {"method": "HSE06", "higher_by_eV": {"HSE06": 0.14}, "net_spin_μB": 0, "structure": "One Sn lies on a 4-fold site of Ga, with 4 N at 2.05 to 2.06 Å and 1 F at 2.47 Å. One F lies between the sites, with 5 Ga at 2.00 to 2.60 Å, 6 N at 2.31 to 2.45 Å and 1 Sn at 2.47 Å. Those two atoms are 2.47 Å apart."}}], "search": {"charges_tried": [-2, -1, 0, 1, 2, 3, 4], "r2SCAN_relaxations_in_the_small_cell": 420, "r2SCAN_relaxations_in_the_main_cell": 32, "HSE06_relaxations": 12}, "host_crystal": {"lattice": "relaxed in r²SCAN", "primitive_cell_Å": ["3.1830 0.0000 0.0000", "-1.5915 2.7566 0.0000", "0.0000 0.0000 5.1833"], "atoms_Å": ["Ga 0.0000 1.8377 0.0001", "Ga 1.5915 0.9189 2.5917", "N 0.0000 1.8377 1.9530", "N 1.5915 0.9189 4.5447"], "static_permittivity_in_r2SCAN_xx_yy_zz": [9.6, 9.6, 10.6], "supercells": {"small": {"atoms": 72, "nearest_image_Å": 9.9}, "main": {"atoms": 156, "nearest_image_Å": 12.6, "matrix": [[3, -1, 1], [-2, -3, 2], [1, -2, -2]], "k_point": [0.23, 0.27, 0.25]}, "large": {"atoms": 312, "nearest_image_Å": 16.4}}}, "notes_on_the_results": {"notes_with_values_in_HSE06_unless_they_name_another_method": ["Sn_Ga–F_i(+2) has a state in which atoms of the host have joined or left their sites to take the further holes, which isn't counted. It would lie under the less positive charges for a Fermi level below 0.19 eV.", "In r²SCAN, at some Fermi levels, the atoms of F_i are lower as another defect of charge +2, which isn't counted. There: One N lies between the sites, with 1 N at 1.38 Å and 2 Ga at 1.82 to 2.11 Å. One F lies 0.53 Å from a 4-fold site of N, with 4 Ga at 2.00 to 2.55 Å and 1 N at 2.40 Å. Those two atoms are 2.40 Å apart. Of the host's other atoms, these have drawn apart: N–Ga from 1.95 to 2.65 Å. Its largest moments, in μB, are 0.63 on N and 0.22 on N."]}, "run_times": ["search of many r²SCAN relaxations, four at a time, in the small cell, 11 runs (72 to 73 atoms): 705 to 1,633 s each on 16 vCPUs (AMD EPYC, Intel Xeon).", "r²SCAN relaxation, in the main cell, 33 runs: 49 to 312 s each on 8 vCPUs (AMD EPYC, Intel Xeon).", "HSE06 band edges, in the primitive cell (4 atoms): 11 s on 32 vCPUs (AMD EPYC).", "r²SCAN band edges, in the primitive cell, 2 runs (4 atoms): 6 to 9 s each on 32 vCPUs (AMD EPYC).", "HSE06 relaxation, in the main cell, 13 runs: 6 to 20 s each on one H100.", "r²SCAN relaxation, in the large cell: 58 s on 32 vCPUs (AMD EPYC).", "r²SCAN relaxation, in the large cell, 2 runs: 6 to 9 s each on one H100."]}